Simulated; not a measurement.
{"formula": "Nb3SeBr7", "space_group": "P3m1", "property": "spin–orbit splittings at the band edges", "method": {"name": "r²SCAN with spin–orbit coupling", "program": "dft", "known_error": "In our tests on 11 semiconductors with no atom heavier than tellurium, r²SCAN's split-off energies were typically 5% under the measured ones (in Carrier and Wei, arXiv:cond-mat/0403409), while its gaps are usually too narrow, and its spin splittings have had only one test against measurement (Sakano et al., arXiv:1205.3005)."}, "notes": ["The bands, and so the gap, were made self-consistent with spin–orbit coupling, with no atom moved.", "Coordinates of k are in the reciprocal axes of the conventional cell."], "caution": "Some of these results are doubtful; see the notes after them.", "values": {"r²SCAN_gap_without_the_coupling_eV": 0.91, "r²SCAN_gap_with_the_coupling_eV": 0.91, "valence_top_at": "near k = (0.46, 0, 0)", "conduction_bottom_at": "near k = (0.46, 0, 0)", "valence_spin_splitting_meV": 4, "valence_spin_splitting_coefficient_α_eV_Å": "under 0.05", "conduction_spin_splitting_meV": 4, "conduction_spin_splitting_coefficient_α_eV_Å": 0.05}, "structure": {"cell": {"a": 7.137, "c": 6.431}, "sites": [["Nb", "3d", 0.1356, 0.8644, 0], ["Se", "1a", 0, 0, 0.2918], ["Br", "1b", "1/3", "2/3", 0.7791], ["Br", "3d", 0.5013, 0.4987, 0.2234], ["Br", "3d", 0.8308, 0.1692, 0.738]], "relaxed_in": "r²SCAN+rVV10", "starting_structure": "a calculated one, made by putting other elements into a structure from the Materials Project or the Crystallography Open Database and relaxing it with the learned potential PET-OMat"}, "ground_state": {"method": "r²SCAN+rVV10", "program": "dft", "energy_above_hull_meV_per_atom": 0, "magnetic_order": "none"}, "notes_on_the_results": {"notes": ["r²SCAN's gap with the coupling, 0.91 eV, is well under HSE06's with spin–orbit coupling, 1.56, which can make the spin splittings many times too large.", "Without the coupling, neither edge is a threefold level that lies clear of the other bands, so no split-off energy is given.", "Spins at the valence edge: the band's two branches lie 3.8 meV apart. The edge lies 0.059 Å⁻¹ from M, where time reversal makes them meet, and under 1 meV higher than the band there. Near M they have no splitting that is linear in k, or one with a coefficient under 0.05 eV Å. The fit gives about 0.032, which is too small to be resolved here.", "Spins at the conduction edge: the band's two branches lie 4.2 meV apart. The edge lies 0.042 Å⁻¹ from M, where time reversal makes them meet, and 1.1 meV lower than the band there. Near M they part by 2αk, with a linear coefficient α of 0.05 eV Å roughly along [2 1 0] and next to nothing across it. The spins keep mostly to one axis, along [0 1 0]. Their component along it makes up 96% of their squared length, with each direction of k weighted by its splitting squared. The points that are equivalent to it, or nearly, have other axes, and over them all the share is 48%. Rashba's pattern makes up 52% of the spins' squared length, with the same weights.", "The remaining notes are on the crystal's structure and ground state.", "At its size, the gap in r²SCAN+rVV10 is typically 20 to 40% too narrow, by our tests, and can be under half the real one."]}, "run_times": {"this_property": ["r²SCAN single point, 2 runs (11 atoms): 11 s (48 k-points) and 18 s (162 k-points) on 4 vCPUs (Intel Xeon).", "r²SCAN single point with band energies (11 atoms, 5×5×5 k-mesh, bands at 75 k-points): 18 s on 16 vCPUs (Intel Xeon).", "r²SCAN single point with band energies (11 atoms, 5×5×5 k-mesh, bands at 29 k-points): 24 s on 4 vCPUs (Intel Xeon).", "r²SCAN+SOC single point with band energies (11 atoms, 80 k-points, with a search for the band edges over many further k-points): 45 s on 16 vCPUs (Intel Xeon).", "Together these used 20 vCPU-minutes."]}}